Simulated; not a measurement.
{"formula": "Ba2GeO4", "space_group": "P2_1/c", "property": "point defect", "of": {"defect": "K on Ba's site", "site": ["Ba", "4e", 0.3192, 0.658, 0.5793]}, "method": {"name": "DD-RSH-CAM supercell at one k-point, with the atoms held where r²SCAN left them after a search in PBEsol, and corrected for its size", "program": "VASP 6.6.1, with our DFT code for the band gap and the permittivities, and pydefect 0.10.1 for the correction", "known_error": "Four deep acceptors' levels were 0.4 to 1.2 eV deeper than measured."}, "notes": ["Charges from +1 to −1 were calculated, in a supercell of 56 atoms whose images lie 9.7 Å apart. There, at one mean-value k-point, away from Γ, VASP relaxed eleven defect structures with PBEsol, and then, with r²SCAN, the best at each charge that the defect held. A relaxation stops, often at its first step in the second functional, once it is predicted to gain under 4 meV more in the first or 8 meV in the second, and that gain is counted. One that runs out of steps may have up to 50 meV left. The size correction (after Kumagai and Oba) uses a static permittivity of 13 to 21 by axis. Of two sites it is on the one that is lowest at a charge of −1, by 0.36 eV in PBEsol. Its other charges were started only there, and on another site its levels may differ.", "VASP then ran DD-RSH-CAM on four of the defect's structures and on the perfect cell, with the atoms held. Those are the states that were stable in r²SCAN or might become so, and the hybrid hasn't tested any other charge. The valence-band top is the perfect cell's highest level, moved by r²SCAN's step from its k-point to the true top, and the gap of 7.6 eV is DD-RSH-CAM's by our DFT code. DD-RSH-CAM's share of exact exchange falls from 100% at short range to 29% at long range, which is the inverse of the crystal's electronic permittivity, and is half way between at 0.3 Å.", "This K has no valence electron left to give once the defect's charge is −1, so at +1 the further holes are on the host's atoms. Only the nearest neighbours are listed, so longer bonds may be left out.", "The remaining notes are on the crystal's structure and ground state.", "The gap in r²SCAN is typically 20 to 30% too narrow, by our tests."], "caution": "Some of these results are doubtful; see the notes after them.", "structure": {"cell": {"a": 6.01, "b": 7.61, "c": 11.832, "beta": 118.13}, "sites": [["Ba", "4e", 0.0355, -0.0012, 0.3028], ["Ba", "4e", 0.3192, 0.658, 0.5793], ["Ge", "4e", 0.336, 0.2209, 0.5805], ["O", "4e", 0.1459, 0.1805, 0.1399], ["O", "4e", 0.231, 0.1826, 0.9269], ["O", "4e", 0.299, 0.5074, 0.073], ["O", "4e", 0.3457, 0.7222, 0.3249]], "relaxed_in": "r²SCAN", "starting_structure": "a calculated one from the Alexandria database"}, "values": {"host_band_gap_eV": 7.56, "stable_charges": [1, 0, -1], "transition_levels": [{"charges": "+1/0", "above_valence_band_eV": 1.59, "below_conduction_band_eV": 5.97}, {"charges": "0/-1", "above_valence_band_eV": 2.26, "below_conduction_band_eV": 5.3}]}, "ground_state": {"method": "r²SCAN", "program": "our DFT code", "energy_above_hull_meV_per_atom": 0, "magnetic_order": "none"}, "notes_on_the_results": {"notes": ["As the Fermi level rises through the gap, the defect's charge goes from +1 to 0, then −1. (+1/0) lies 1.59 eV above the valence-band top and 5.97 eV below the conduction-band bottom. (0/−1) lies 2.26 eV above the valence-band top and 5.30 eV below the conduction-band bottom.", "Counting from the valence-band top, the study from r²SCAN's energies, in HSE06's gap of 5.8 eV, has (+1/0) unsettled at 0.02 eV; (0/−1) at 1.28 eV. That puts (0/−1) 4.54 eV below HSE06's conduction-band bottom. That study's energy at a charge of 0 isn't plain r²SCAN's, whose self-interaction tends to spread a carrier. The trapped hole's energy is taken from its orbital, as calculated in the same structure without that carrier.", "At a charge of −1, it has 5 O at 2.60 to 3.06 Å, where Ba had 6 O at 2.55 to 3.06 Å (of which 1 O is now 3.21 Å away). At a charge of 0, with one unpaired electron and 68% of the atoms' spin on one O, it has 7 O at 2.69 to 3.24 Å and 1 Ge at 3.23 Å, where Ba had 7 O at 2.55 to 3.13 Å and 1 Ge at 3.33 Å. At a charge of +1, it has 8 O at 2.66 to 3.16 Å and 1 Ge at 3.08 Å, where Ba had 7 O at 2.55 to 3.13 Å, and lies 0.3 Å off the site, and one O atom has moved 1.3 Å off its site, and two O have formed a bond of 1.52 Å.", "At a charge of +1, DD-RSH-CAM leaves a force of 1.7 eV/Å, net of any in the perfect cell, on an atom, so that state might gain up to some tenths of an eV by relaxing. With self-interaction taken out, the study in r²SCAN traps a hole 1.28 eV from the valence-band top, at a charge of 0. Methods can differ by half an eV or more on such a carrier, even on one structure.", "In the study in r²SCAN, the last hole at a charge of +1 is bound hardly more deeply, if at all, than one that traps itself in the perfect crystal, which gains 0.92 eV with its self-interaction avoided. So it may belong or pass to the host, and that charge may not be stable. In our tests on nine oxides of Zn, Cd or main-group metals, DD-RSH-CAM's gap was always wider than the measured one, by 0.7 eV on average. So this gap may be too wide, and levels may lie nearer one edge or both than is given."]}, "run_times": {"this_property": ["Our DFT code, r²SCAN DFPT permittivity and Born charges with their ground state (28 atoms, 24 k-points, further k-points of its own for the field's response): 26 s on 16 vCPUs (AMD EPYC).", "Our DFT code, RPA@r²SCAN dielectric matrix at one q-point with its ground state (28 atoms, 2 k-points, 1,991 empty bands, 150 eV screening cutoff): 1.7 min on 16 vCPUs (Intel Xeon).", "Our DFT code, DD-RSH-CAM single point (28 atoms, 12 k-points): 86 s on 16 vCPUs (Intel Xeon).", "Our DFT code, DD-RSH-CAM's screened stand-in single point with band energies (28 atoms, 12 k-points, bands at 1 k-point): 2.1 min on 16 vCPUs (Intel Xeon).", "Our DFT code, r²SCAN single point (28 atoms, 24 k-points): 15 s on 4 vCPUs (AMD EPYC).", "Our DFT code, HSE06 single point with band energies (28 atoms, 12 k-points, bands at 1 k-point): 2.2 min on 16 vCPUs (AMD EPYC).", "Our DFT code, r²SCAN single point with band energies (28 atoms, 40 k-points, bands at 4 k-points): 11 s on 16 vCPUs (AMD EPYC).", "Our DFT code, r²SCAN DFPT Γ-point phonons, permittivity and Born charges with their ground state (28 atoms, 24 k-points, further k-points of its own for the field's response): 2.0 min on 16 vCPUs (AMD EPYC).", "pydefect, finite-size charge corrections, 23 runs: 2 s each on 4 vCPUs, summing to 46 s.", "Its runs, timed or not, include those on the perfect crystal, and the semilocal search for the defect's structures."]}}